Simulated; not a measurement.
{"formula": "Hf4GaC2P", "space_group": "P-6m2", "property": "plasma frequency and Fermi velocity", "method": {"name": "r²SCAN", "program": "The DFT code and BoltzTraP2 26.3.1", "known_error": "In our tests on 28 metals, its plasma frequencies missed the measured ones by 13% in the median and were mostly too high, most of all in the magnets Fe and FeSn, at 1.7 and 2.6 times the measured."}, "notes": ["BoltzTraP2 interpolated the bands from 132 irreducible k-points. The sums over the Fermi surface are at 300 K, without spin–orbit coupling. The plasma frequency is Drude's, unscreened. All electrons are taken to have one mean free path λ, which isn't calculated. Correlations that make electrons heavier are left out."], "structure": {"cell": {"a": 3.356, "c": 12.87}, "sites": [["Hf", "2g", 0, 0, 0.3631], ["Hf", "2h", "1/3", "2/3", 0.1685], ["Ga", "1a", 0, 0, 0], ["C", "2i", "2/3", "1/3", 0.2638], ["P", "1d", "1/3", "2/3", 0.5]], "relaxed_in": "r²SCAN", "starting_structure": "a calculated one from the Open Quantum Materials Database"}, "values": {"plasma_frequency_eV": 4.03, "rms_fermi_velocity_1e5_m_per_s": 5.58, "resistivity_times_mean_free_path_1e-16_ohm_m2": 17.4, "lowest_plasma_frequency_eV": 1.56, "highest_plasma_frequency_eV": 4.81, "resistivity_times_mean_free_path_along_best_axis_1e-16_ohm_m2": 12.3, "resistivity_times_mean_free_path_along_worst_axis_1e-16_ohm_m2": 112}, "ground_state": {"method": "r²SCAN", "program": "dft", "energy_above_hull_meV_per_atom": 48, "magnetic_order": "none"}, "notes_on_the_results": {"notes": ["The plasma frequency is 4.81 eV in the ab plane and 1.56 along c, with a root mean square of 4.03. On their own k-mesh, these sums have 0.31 states per eV and atom at the Fermi level.", "The resistivity times λ is 12.3 × 10⁻¹⁶ Ω m² in the ab plane and 112 along c, with a harmonic mean of 17.4."]}, "run_times": {"this_property": ["r²SCAN single point with band energies, 2 runs (8 atoms, 432 k-points): 20 s (bands at 72 k-points) and 25 s (bands at 132 k-points) on 4 vCPUs (AMD EPYC).", "r²SCAN single point with band energies (8 atoms, 432 k-points, bands at 320 k-points): 19 s on 16 vCPUs (AMD EPYC).", "BoltzTraP2, band interpolation and Boltzmann transport, 2 runs (8 atoms, 5 bands): 4 s (72 irreducible k-points) and 4 s (132 irreducible k-points) on 4 vCPUs (AMD EPYC).", "Together these used 8.6 vCPU-minutes."]}}